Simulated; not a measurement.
{"formula": "Ba2NpCmO6", "space_group": "C2/m", "property": "Bader charges", "method": {"name": "r²SCAN+U (U = 1 eV on Np), with Bader's analysis of the density", "program": "our DFT code", "known_error": "In our tests on over 100 crystals, our DFT code's and VASP's mean charges of an element differed by 0.01 e in the median, and by about 0.3 e at most, in perchlorates, where our DFT code's match a calculation with all the electrons."}, "notes": ["A Bader charge is not an oxidation state: in a salt it's usually smaller, and in an alloy it also counts how the atoms share the space.", "Our own script averages the atoms' charges, and gives any maximum of the density on a bond between two like atoms of a non-metal or metalloid to those atoms.", "The values leave out spin–orbit coupling.", "The remaining notes are on the crystal's structure and ground state.", "Nearly all the compounds of Cm from which the hull is built are copies of like elements' compounds, so a missing competing phase is likelier than usual.", "The ground state's moments on neptunium are the spins alone, without the orbital moments that spin–orbit coupling brings. The real moments on neptunium, and their order, may be quite different, or they may vanish.", "An order of f orbitals can distort a crystal far more here than it really does.", "With spin–orbit coupling a gap in r²SCAN+U is usually too narrow, so it needn't be nearer the real one than the gap without.", "r²SCAN+U can choose the wrong magnetic order, or give one to a crystal that really has none."], "structure": {"cell": {"a": 10.749, "b": 6.192, "c": 6.268, "beta": 125.58}, "sites": [["Ba", "4i", 0.2494, 0, 0.7394], ["Np", "2a", 0, 0, 0], ["Cm", "2d", 0, 0.5, 0.5], ["O", "4i", 0.2387, 0, 0.1579], ["O", "8j", 0.0472, 0.2409, 0.2875]], "relaxed_in": "r²SCAN+U (U = 1 eV on Np)", "starting_structure": "a guess, made by putting other elements into another crystal's structure, with its cell estimated from like compounds, by learned potentials and a fit to DFT's volumes"}, "values": {"mean_charges_e": {"Ba": 1.57, "Np": 2.63, "Cm": 2.09, "O": -1.31}, "mean_basin_volumes_Å3": {"Ba": 24.2, "Np": 14.9, "Cm": 16.8, "O": 14.9}}, "ground_state": {"method": "r²SCAN+U", "program": "our DFT code", "energy_above_hull_meV_per_atom": 0, "magnetic_order": "ferromagnetic"}, "notes_on_the_results": {"notes": ["The remaining notes are on the crystal's structure and ground state.", "The crystal's relaxation began in space group Fm-3m with 10 atoms in the primitive cell, and didn't keep that symmetry."]}, "run_times": {"this_property": ["Our DFT code, r²SCAN+U single point with Bader charges (40 atoms, 128 k-points, spin-polarised): 6.5 min on 16 vCPUs (Intel Xeon)."]}}